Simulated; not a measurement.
{"formula": "Sr4Ca3Sn3N2", "space_group": "Cmmm", "property": "Bader charges", "method": {"name": "r²SCAN, with Bader's analysis of the density", "program": "our DFT code", "known_error": "In our tests on over 100 crystals, our DFT code's and VASP's mean charges of an element differed by 0.01 e in the median, and by about 0.3 e at most, in perchlorates, where our DFT code's match a calculation with all the electrons."}, "notes": ["Sites are numbered by element in the order of the structure's list, and are given only where an element's atoms differ by 0.05 e or more.", "A Bader charge is not an oxidation state: in a salt it's usually smaller, and in an alloy it also counts how the atoms share the space.", "Our own script averages the atoms' charges, and gives any maximum of the density on a bond between two like atoms of a non-metal or metalloid to those atoms.", "Electrons between the atoms, as in an electride, count as an atom's unless the density has a maximum there.", "The values leave out spin–orbit coupling."], "caution": "The crystal's structure or ground state is in some doubt; see the notes after the results.", "structure": {"cell": {"a": 4.881, "b": 25.089, "c": 5.271}, "sites": [["Sr", "4i", 0, 0.1963, 0], ["Sr", "4j", 0, 0.0945, 0.5], ["Ca", "2a", 0, 0, 0], ["Ca", "4i", 0, 0.4079, 0], ["Sn", "2c", 0.5, 0, 0.5], ["Sn", "4j", 0, 0.2897, 0.5], ["N", "4i", 0, 0.0993, 0]], "relaxed_in": "r²SCAN", "starting_structure": "a calculated one from the Open Quantum Materials Database"}, "values": {"mean_charges_e": {"Sr": 1.31, "Ca": 1.36, "Sn": -1.75, "N": -2.05}, "charges_of_unlike_sites_e": {"Sn1": -2.49, "Sn2": -1.37}, "mean_basin_volumes_Å3": {"Sr": 20.7, "Ca": 15.4, "Sn": 50.5, "N": 21.1}}, "ground_state": {"method": "r²SCAN", "program": "our DFT code", "energy_above_hull_meV_per_atom": 2, "magnetic_order": "none"}, "notes_on_the_results": {"notes": ["The remaining notes are on the crystal's structure and ground state.", "The ground state's bands, in r²SCAN, touch or overlap only slightly, and that functional can close a real gap."]}, "run_times": {"this_property": ["Our DFT code, r²SCAN single point with Bader charges (12 atoms, 320 k-points): 16 s on 16 vCPUs (AMD EPYC)."]}}